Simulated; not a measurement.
{"formula": "Y3Au3Bi4", "space_group": "I-43d", "property": "point defect", "of": {"defect": "C on Bi's site"}, "method": {"name": "HSE06 supercell at one k-point, with the atoms held where r²SCAN+rVV10 left them after a search in PBEsol, and corrected for its size", "program": "VASP 6.6.1, with our DFT code for the band gap and the permittivities, and pydefect 0.10.1 for the correction"}, "notes": ["Charges from +1 to −1 were calculated, in a supercell of 60 atoms whose images lie 10.1 Å apart. There, at one mean-value k-point, away from Γ, VASP relaxed nine defect structures with PBEsol, and then, with r²SCAN+rVV10, the best at each charge that the defect held. A relaxation stops, often at its first step in the second functional, once it is predicted to gain under 4 meV more in the first or 8 meV in the second, and that gain is counted. One that runs out of steps may have up to 50 meV left. The size correction (after Kumagai and Oba) uses a static permittivity of 38.", "Only the nearest neighbours are listed, so longer bonds may be left out.", "The remaining notes are on the crystal's structure and ground state.", "Without spin–orbit coupling, the gap in r²SCAN+rVV10 of a compound of Pb, Bi or Po can be far wider than the real one, as it is in PbTe and Bi₂Te₃.", "With spin–orbit coupling a gap in r²SCAN+rVV10 is usually too narrow, so it needn't be nearer the real one than the gap without."], "caution": "Some of these results are doubtful; see the notes after them.", "structure": {"cell": {"a": 10.061}, "sites": [["Y", "12a", 0.375, 0, 0.25], ["Au", "12b", 0.875, 0, 0.25], ["Bi", "16c", 0.0904, 0.0904, 0.0904]], "relaxed_in": "r²SCAN+rVV10", "starting_structure": "a calculated one from the Alexandria database"}, "values": {"host_band_gap_eV": 0.74}, "ground_state": {"method": "r²SCAN+rVV10", "program": "our DFT code", "energy_above_hull_meV_per_atom": 0, "magnetic_order": "none"}, "notes_on_the_results": {"notes": ["VASP then ran HSE06 on three of the defect's structures and on the perfect cell, with the atoms held. Those are the states that were stable in r²SCAN or might become so, and the hybrid hasn't tested any other charge. The valence-band top is the perfect cell's highest level, moved by r²SCAN's step from its k-point to the true top, and the gap of 0.7 eV is HSE06's by our DFT code. These values leave out spin–orbit coupling, which narrows the ground state's gap by 0.18 eV.", "A carrier that is widely spread in r²SCAN isn't shown to be localised in the hybrid. In so small a cell its exchange with itself and the size correction then make its level too deep, so that isn't settled.", "As the Fermi level rises through the gap, the defect's charge seems to go from +1 to −1. (+1/−1) isn't settled, and came out 0.37 eV above the valence-band top and 0.38 eV below the conduction-band bottom. It takes more than one electron at once, but there the charge 0 lies 0.07 eV higher, so near that a negative U isn't shown.", "Counting from the valence-band top, the study from r²SCAN+rVV10's energies, in the same gap, has (+1/0) at 0.21 eV; (0/−1) at 0.28 eV.", "At a charge of −1, it has 3 Au at 2.11 to 2.41 Å and 3 Y at 2.44 to 3.29 Å, where Bi had 3 Au at 2.85 Å and 6 Y at 3.41 to 3.56 Å (of which 3 Y are now 3.89 to 4.09 Å away), and lies 0.7 Å off the site, and one Au atom has moved 1.5 Å towards the defect's site. At a charge of +1, it has 3 Au at 2.24 to 2.32 Å and 3 Y at 2.69 to 2.92 Å, where Bi had 3 Au at 2.85 Å and 6 Y at 3.41 to 3.56 Å (of which 3 Y are now 4.40 to 4.58 Å away), and lies 1.4 Å off the site, and 2 Au atoms have moved 0.7 Å towards the defect's site.", "The remaining notes are on the crystal's structure and ground state.", "The ground state's band edges weren't searched for again with spin–orbit coupling, so its gap with that may be too wide."], "on_the_method": {"known_error": "Only two deep acceptors' levels were checked, which were 0.06 and 0.13 eV deeper than measured."}}, "run_times": {"this_property": ["Our DFT code, r²SCAN single point, 2 runs (20 atoms): 17 s (3×3×3 k-mesh) and 31 s (5×5×5 k-mesh) on 4 vCPUs (AMD EPYC).", "Our DFT code, r²SCAN single point with band energies, 3 runs (20 atoms, 4×4×4 k-mesh): from 13 s (bands at 20 k-points) to 18 s (bands at 19 k-points) on 16 vCPUs (AMD EPYC), summing to 47 s.", "Our DFT code, r²SCAN single point with band energies (20 atoms, 32 k-points, bands at 4 k-points): 23 s on 4 vCPUs (AMD EPYC).", "Our DFT code, HSE06 single point with band energies (20 atoms, 3×3×3 k-mesh, bands at 3 k-points): 2.8 min on 16 vCPUs (AMD EPYC).", "Our DFT code, r²SCAN DFPT Γ-point phonons, permittivity and Born charges with their ground state (20 atoms, 5×5×5 k-mesh, further k-points of its own for the field's response): 4.3 min on 16 vCPUs (AMD EPYC).", "pydefect, finite-size charge corrections, 10 runs: 2 to 3 s each on 4 vCPUs (AMD EPYC), summing to 22 s.", "Its runs, timed or not, include those on the perfect crystal, and the semilocal search for the defect's structures."]}}